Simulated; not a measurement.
{"formula": "Al4SbAs3", "space_group": "P-43m", "property": "point defect", "of": {"defect": "O on As's site"}, "method": {"name": "r²SCAN+rVV10 supercell at one k-point, searched from several starting structures in PBEsol, corrected for its size, and set against HSE06's band edges", "program": "VASP 6.6.1, with our DFT code for the band edges and the permittivity, and pydefect 0.10.1 for the correction", "known_error": "Twenty donors' levels were 0.15 eV from measured ones on average, but the seven deeper than 0.1 eV were 0.4 off and the worst 1.4; formation energies were 0.5 eV off for Schottky and Frenkel pairs, nearly all in halides, and a like calculation of neutral oxygen vacancies was 0.8 eV off."}, "notes": ["Charges from +1 to −1 were calculated, in a supercell of 48 atoms whose images lie 10.0 Å apart. There, at one mean-value k-point, away from Γ, VASP relaxed eight defect structures with PBEsol, and then, with r²SCAN+rVV10, the best at each charge that the defect held. A relaxation stops, often at its first step in the second functional, once it is predicted to gain under 4 meV more in the first or 8 meV in the second, and that gain is counted. One that runs out of steps may have up to 50 meV left. The size correction (after Kumagai and Oba) uses a static permittivity of 10.7.", "O₂ is taken as no richer than at 1000 K and 1 bar, and all else is at 0 K.", "Only the nearest neighbours are listed, so longer bonds may be left out.", "The remaining notes are on the crystal's structure and ground state.", "Without spin–orbit coupling, a narrow gap in r²SCAN+rVV10 of a compound of Sb, Te, Hg or Tl can be too wide as well as too narrow.", "With spin–orbit coupling a gap in r²SCAN+rVV10 is usually too narrow, so it needn't be nearer the real one than the gap without."], "caution": "Some of these results are doubtful; see the notes after them.", "structure": {"cell": {"a": 5.79}, "sites": [["Al", "4e", 0.2591, 0.2591, 0.2591], ["Sb", "1a", 0, 0, 0], ["As", "3c", 0, 0.5, 0.5]], "relaxed_in": "r²SCAN+rVV10", "starting_structure": "an ordered model of a disordered alloy, made by putting other elements into a structure from the Materials Project or the Crystallography Open Database and relaxing it with the learned potential PET-OMat"}, "values": {"host_band_gap_eV": 1.36, "stable_charges": [1, -1], "transition_levels": [{"charges": "+1/-1", "above_valence_band_eV": 0.72, "below_conduction_band_eV": 0.64}], "formation_energy_with_fermi_level_at_valence_band_top_eV": {"+1": 1.99, "0": 2.88, "-1": 3.44}, "formation_energy_with_fermi_level_in_mid_gap_eV": 2.67, "growth_for_these_energies": {"favours_the_defect": "most", "chemical_potentials_from_elements_at_0_K_eV": {"O": -5.62, "As": -1.22}, "in_equilibrium_with": ["the phases into which the crystal would decompose, in its place", "elemental Al", "solid AlSb from the Materials Project", "solid Al₂O₃ from the Materials Project"]}, "capture_of_a_carrier": {"charge_before": 0, "captures": "electron", "zero_phonon_line_eV": 0.8, "relaxation_energy_eV": 0.74, "mean_phonon_energy_meV": 26, "huang_rhys_factor": 28.5, "classical_barrier_to_nonradiative_capture_eV": 0.0, "emission_peak_if_radiative_eV": null, "emission_width_at_300_K_eV": null}}, "ground_state": {"method": "r²SCAN+rVV10", "program": "our DFT code", "energy_above_hull_meV_per_atom": 30, "magnetic_order": "none"}, "repeats": [{"of": "the study of a defect", "report": ["Where the record gives no value, any figure that this repeat has for it isn't a value either.", "With r²SCAN+rVV10, our DFT code recomputed the charge states that are stable or nearly so, on VASP's structures, with its own PAW files and elemental energies. The conditions of growth, the permittivity and HSE06's shift of the band edges weren't recomputed. Our DFT code's orbitals weren't examined, so VASP's runs decide which states count, and which of them move with a band edge. VASP's values are in brackets. Counting from the valence-band top, it has (+1/−1) at 0.75 eV (0.72 eV). The defect's formation energy in mid-gap is 2.78 eV (2.67 eV), and its emission peaks at 0.04 eV (0.06 eV). The band is 0.48 eV wide (0.48 eV) at 300 K, but that keeps the phonons' energy from VASP's forces. The light is that of the transition that was picked from VASP's levels, and its relaxation is 0.73 eV (0.74 eV).", "The repeat doesn't remove any doubt that the notes give."], "run_times": {"this_calculation": ["Our DFT code, r²SCAN+rVV10 single point, 5 runs (48 atoms, 1 k-point): from 17 s to 35 s (spin-polarised) on 4 vCPUs (AMD EPYC), summing to 1.9 min.", "pydefect, finite-size charge corrections, 3 runs: 2 s each on 4 vCPUs (Intel Xeon), summing to 6 s.", "Our DFT code, r²SCAN+rVV10 single point with band energies, 2 runs (8 atoms, 5×5×5 k-mesh): 7 s (bands at 4 k-points) and 10 s (bands at 26 k-points) on 4 vCPUs (AMD EPYC).", "Together these used 8.9 vCPU-minutes."]}}], "notes_on_the_results": {"notes": ["Aligned by the mean electrostatic potential, HSE06's valence-band top lies 0.23 eV below r²SCAN+rVV10's, and its conduction-band bottom 0.08 eV above r²SCAN+rVV10's, whose gap is 1.05 eV with the supercell's settings. These values leave out spin–orbit coupling, which narrows the ground state's gap by 0.14 eV. Unless it is said below, a deep level stays put while those edges move, so its depth changes by that edge's shift.", "The level (+1/−1) takes more than one electron at once (negative U), and there the charge 0 lies 0.16 eV higher.", "At a charge of +1, it has 2 Al at 1.74 Å, where As had 4 Al at 2.48 Å, and lies 0.9 Å off the site. At a charge of −1, it has 2 Al at 1.73 Å, where As had 4 Al at 2.48 Å, and lies 1.2 Å off the site.", "These energies put the crystal 30 meV per atom above its competing phases of other formulas, so it is taken as level with them, which narrows the chemical potentials' range or fixes them.", "At a charge of 0 the defect can capture an electron from the conduction-band bottom, which frees 0.80 eV. The atoms then move, by 4.1 amu^½ Å in mass-weighted distance, and give 0.74 eV to phonons, so the emission peaks at 0.06 eV. Of that relaxation, 0.04 eV is the correction for the cell's size, mostly for the ions' polarisation beyond it. The motion and its forces are only those within the cell. By the forces that set off that motion, the phonons' mean energy is 26 meV, and so the Huang–Rhys factor is 28. That makes the band 0.33 eV wide at half its height in the cold, and 0.48 eV at 300 K. The two states' parabolas cross 0.00 eV up, which is the classical barrier to capture without light. Any error in HSE06's gap passes into these energies. This capture is at the level (0/−1), 0.56 eV above the valence-band top and 0.80 eV below the conduction-band bottom. That isn't among the levels above, since the state at a charge of 0 misses being stable by 0.16 eV where it comes nearest. In that state, with one unpaired electron and 52% of the atoms' spin on two Al and one O, it has 2 Al at 1.75 Å, where As had 4 Al at 2.48 Å, and lies 1.0 Å off the site. Stiff modes rule the phonons' mean energy, so the Huang–Rhys factor is a lower bound. By these energies so much of what the capture frees goes to phonons that it would hardly give light, so its peak and width are only for information. In our tests in GaN, this method's emission peaks were 0.15 to 0.9 eV too low."]}, "run_times": {"this_property": ["Our DFT code, r²SCAN single point, 2 runs (8 atoms): 7 s (54 k-points) and 8 s (256 k-points) on 4 vCPUs (AMD EPYC).", "Our DFT code, r²SCAN single point with band energies, 3 runs (8 atoms): from 5 s (54 k-points, bands at 2 k-points) to 8 s (54 k-points, bands at 19 k-points) on 4 vCPUs (AMD EPYC), summing to 19 s.", "Our DFT code, HSE06 single point with band energies (8 atoms, 5×5×5 k-mesh, bands at 1 k-point): 29 s on 16 vCPUs (AMD EPYC).", "Our DFT code, r²SCAN DFPT Γ-point phonons, permittivity and Born charges with their ground state (8 atoms, 108 k-points, 500-point k-mesh for the density and further k-points of its own for the field's response): 20 s on 16 vCPUs (AMD EPYC).", "pydefect, finite-size charge corrections, 9 runs: 2 s each on 4 vCPUs, summing to 18 s.", "Its runs, timed or not, include those on the perfect crystal, and any on an element, but not those behind its hull of competing phases."]}}